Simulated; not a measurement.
{"formula": "Ba3BiN", "space_group": "P6_3/mmc", "property": "relaxed structure and formation energy", "method": {"name": "r²SCAN+rVV10", "program": "our DFT code", "known_error": "On compounds with a large volume per atom in our tests, it missed measured formation enthalpies by 0.06 eV per atom and volumes by 1.7% on average."}, "notes": ["A learned potential took the relaxation's first steps, and DFT finished it. No distortion of lower symmetry was looked for, except any that an order of spins or orbitals brings, so the crystal may be unstable against one.", "The values with spin–orbit coupling rest on a further run, with no atom moved. All the others leave it out. In our tests on six compounds, our DFT code and VASP differed by 0.01 eV per atom on average in the coupling's effect on the formation energy.", "The hull is built from a list of measured and predicted phases of these elements, in the same method. Most of those were relaxed by a learned potential and then loosely by DFT, which in a few left the potential's cell as it was.", "Without spin–orbit coupling, which lowers free atoms of Tl, Pb, Bi and Po, the cohesive energy is too high.", "The formation energy is relative to bcc Ba, rhombohedral Bi and N₂ molecules.", "Without spin–orbit coupling, the gap in r²SCAN+rVV10 of a compound of Pb, Bi or Po can be far wider than the real one, as it is in PbTe and Bi₂Te₃.", "With spin–orbit coupling a gap in r²SCAN+rVV10 is usually too narrow, so it needn't be nearer the real one than the gap without."], "caution": "Some of these results are doubtful; see the notes after them.", "structure": {"cell": {"a": 7.616, "c": 6.667}, "sites": [["Ba", "6h", 0.8413, 0.6826, 0.25], ["Bi", "2c", "1/3", "2/3", 0.25], ["N", "2a", 0, 0, 0]], "relaxed_in": "r²SCAN+rVV10", "before_relaxation": {"source": "a calculated one from the Materials Project", "space_group": "P6_3/mmc", "cell": {"a": 7.728, "c": 6.779}, "sites": [["Ba", "6h", 0.8419, 0.6838, 0.25], ["Bi", "2c", "1/3", "2/3", 0.25], ["N", "2a", 0, 0, 0]]}}, "values": {"formation_energy_eV_per_atom": -1.087, "energy_above_hull_meV_per_atom": 0, "cohesive_energy_eV_per_atom": 3.89, "band_gap_eV": 1.06, "gap_is_direct": true, "least_direct_gap_eV": 1.06, "density_g_per_cm3": 6.3, "volume_Å3_per_atom": 33.5, "magnetic_order": "none", "formation_energy_with_spin_orbit_eV_per_atom": -1.075, "band_gap_with_spin_orbit_eV": 0.74, "least_direct_gap_with_spin_orbit_eV": 0.74, "dimensions_of_bonding": 3, "is_polar": false, "nearest_neighbours_Å": {"Ba–N": 2.68, "Ba–Bi": 3.81}, "neighbours": {"Ba": "2 N at 2.68 Å (77° apart), 8 Ba (2 at 3.63, 4 at 3.94 and 2 at 3.99 Å) and 4 Bi (2 at 3.81 and 2 at 4.05 Å)", "Bi": "12 Ba (6 at 3.81 and 6 at 4.05 Å) [anticuboctahedron]", "N": "6 Ba at 2.68 Å [NBa₆ octahedron, angles 85 to 95°]"}, "lowest_mixture_of_other_formulas": [{"formula": "Ba5Bi3", "space_group": "P6_3/mcm", "share_of_atoms": 0.533, "formation_energy_eV_per_atom": -1.155, "structure_is_from": "the Materials Project"}, {"formula": "Ba12N7", "space_group": "P2/m", "share_of_atoms": 0.372, "formation_energy_eV_per_atom": -0.672, "structure_is_from": "our own calculations"}, {"formula": "BaN2", "space_group": "C2/c", "share_of_atoms": 0.094, "formation_energy_eV_per_atom": -0.758, "structure_is_from": "the Materials Project"}], "energy_above_that_mixture_meV_per_atom": -150}, "notes_on_the_results": {"notes": ["Learned potentials relaxed some other structures of this formula and put them higher, and DFT didn't calculate them, so one may still be lower. The nearest is in space group Pm-3m, and is estimated to lie about 45 meV per atom higher.", "The relaxed crystal is itself among the listed phases, one from the Materials Project, and the Materials Project or the COD lists a sample in its space group.", "No moments survive from a start with parallel spins.", "The band gap is direct, at Γ."]}, "run_times": {"relaxation_and_ground_state": ["Our DFT code, r²SCAN+rVV10 single point, 3 runs (10 atoms): from 6 s (3×3×3 k-mesh) to 19 s (36 k-points, spin-polarised) on 4 vCPUs (AMD EPYC), summing to 38 s.", "Our DFT code, r²SCAN+rVV10 relaxation (10 atoms, 36 k-points, 5 steps): 66 s on 4 vCPUs (Intel Xeon).", "Our DFT code, r²SCAN+rVV10 single point with band energies, 2 runs (10 atoms, 36 k-points): 10 s (bands at 28 k-points) and 15 s (bands at 3 k-points) on 4 vCPUs.", "Our DFT code, r²SCAN+rVV10+SOC single point with band energies, 2 runs (10 atoms, 3×3×3 k-mesh): 42 s (bands at 8 k-points) and 2.1 min (with a search for the band edges) on 16 vCPUs (AMD EPYC).", "Together these used 54 vCPU-minutes."]}}